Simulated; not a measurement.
{"formula": "Ti5In2Ga", "space_group": "I4/mmm", "property": "orbital make-up of the electronic states", "method": {"name": "r²SCAN, with Löwdin's projections of the states", "program": "our DFT code", "known_error": "In our tests on 61 crystals, our DFT code and VASP agreed within 0.05 eV on a centre and 1 point on a share nine times in ten, but another choice of orbitals often changes a share by 10 to 60% of itself, and typically moves a centre by 0.1 eV, or by 0.3 for an early metal's d and 0.7 for a metal's p."}, "notes": ["Our DFT code projects the states on free atoms' orbitals, made orthogonal by Löwdin's method, and our own script averages over energy, so counts and shares are approximate.", "A shell's centre is the mean energy of the middle 80% of its filled states, over all its element's atoms, and its marks are the means around their 10% and 90% points. Its count includes its share of the bonds, so a formally empty shell has one too.", "Energies are from the Fermi level, and states are counted down to −17 eV. A shell may have gaps between its marks, so its centre is a mean and needn't be a level. Weight in a distant band can pull a mark far out, and the centre too.", "Densities of states are of both spins, and are converged to about 5%, except beside narrow peaks and in dips. Those at the Fermi level are averaged over about 0.1 eV, so beside a steep edge they take in its tail.", "The rest of the states lies in shells that aren't named, such as most elements' outer s, or in no orbital, as between the atoms. Most metals' empty p shells aren't projected on, so their neighbours' counts and shares take in part of that weight.", "These states are calculated without spin–orbit coupling, which would split In 5p.", "The remaining notes are on the crystal's structure and ground state.", "r²SCAN can give a metal moments that are too large, or that the real one lacks, and can choose the wrong order."], "caution": "The crystal's structure or ground state is in some doubt; see the notes after the results.", "structure": {"cell": {"a": 4.092, "c": 17.007}, "sites": [["Ti", "2a", 0, 0, 0], ["Ti", "8g", 0, 0.5, 0.1168], ["In", "4e", 0, 0, 0.2492], ["Ga", "2b", 0, 0, 0.5]], "relaxed_in": "r²SCAN", "starting_structure": "a calculated one from the Alexandria database"}, "values": {"filled_shells": {"Ti 3d": {"electrons_per_atom": 2.9, "centre_eV": -1.28, "lower_mark_eV": -3.4, "upper_mark_eV": -0.2}, "In 5s": {"electrons_per_atom": 1.1, "centre_eV": -6.32, "lower_mark_eV": -9.3, "upper_mark_eV": -2.6}, "In 5p": {"electrons_per_atom": 2.5, "centre_eV": -3.23, "lower_mark_eV": -7.4, "upper_mark_eV": -0.9}, "Ga 4s": {"electrons_per_atom": 1.2, "centre_eV": -6.92, "lower_mark_eV": -7.8, "upper_mark_eV": -4.7}, "Ga 4p": {"electrons_per_atom": 2.7, "centre_eV": -2.51, "lower_mark_eV": -4.2, "upper_mark_eV": -1.1}}, "states_at_the_fermi_level_per_eV_per_atom": 0.77, "mean_states_per_eV_per_atom_in_ranges_from_the_fermi_level": {"−1.5 to 0 eV": 0.91, "−0.3 to 0 eV": 0.92, "0 to 0.3 eV": 0.62, "0 to 1.5 eV": 0.91}, "shares_at_the_fermi_level_percent": {"Ti 3d": 81, "In 5p": 8, "Ga 4p": 3, "In 5s": 1, "the rest": 7}, "states_at_the_fermi_level_per_eV_per_atom_of_its_element": {"Ti 3d": 0.99, "In 5s": 0.032, "In 5p": 0.26, "Ga 4s": 0.004, "Ga 4p": 0.16}}, "ground_state": {"method": "r²SCAN", "program": "our DFT code", "energy_above_hull_meV_per_atom": 35, "magnetic_order": "antiferromagnetic", "kind_of_order_is_decided_in_this_method": false}, "notes_on_the_results": {"notes": ["Within 1.5 eV of the Fermi level the density of states, per eV and atom and averaged over about 0.1 eV, is highest (1.26) at the upper end of that range. Within 1.5 eV of the Fermi level it is lowest (0.56) at the lower end of that range.", "The remaining notes are on the crystal's structure and ground state.", "The magnetic order is undecided, since the lowest states are too close to rank with confidence."]}, "run_times": {"this_property": ["Our DFT code, r²SCAN single point with density of states (16 atoms, 243 k-points, 1,024-point k-mesh for the density of states, spin-polarised): 4.5 min on 16 vCPUs (AMD EPYC)."]}}